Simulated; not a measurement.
{"formula": "NiIrGe", "space_group": "Pnma", "property": "plasma frequency and Fermi velocity", "method": {"name": "r²SCAN", "program": "The DFT code and BoltzTraP2 26.3.1", "known_error": "In our tests on 28 metals, its plasma frequencies missed the measured ones by 13% in the median and were mostly too high, most of all in the magnets Fe and FeSn, at 1.7 and 2.6 times the measured."}, "notes": ["BoltzTraP2 interpolated the bands from 3978 irreducible k-points. The sums over the Fermi surface are at 300 K, without spin–orbit coupling. The plasma frequency is Drude's, unscreened. All electrons are taken to have one mean free path λ, which isn't calculated. Correlations that make electrons heavier are left out.", "These are the figures of the magnetic order that is given, and can change much with that order."], "caution": "The crystal's structure or ground state is in some doubt; see the notes after the results.", "values": {"plasma_frequency_eV": 3.24, "rms_fermi_velocity_1e5_m_per_s": 2.91, "resistivity_times_mean_free_path_1e-16_ohm_m2": 15.7, "lowest_plasma_frequency_eV": 3.05, "highest_plasma_frequency_eV": 3.44, "resistivity_times_mean_free_path_along_best_axis_1e-16_ohm_m2": 13.7, "resistivity_times_mean_free_path_along_worst_axis_1e-16_ohm_m2": 18.1, "spin_polarisation_of_current_percent": 19}, "structure": {"cell": {"a": 5.2, "b": 3.937, "c": 7.637}, "sites": [["Ni", "4c", 0.038, 0.25, 0.216], ["Ir", "4c", 0.1834, 0.25, 0.5628], ["Ge", "4c", 0.195, 0.25, 0.888]], "relaxed_in": "r²SCAN", "starting_structure": "a calculated one from the Alexandria database"}, "ground_state": {"method": "r²SCAN", "program": "dft", "energy_above_hull_meV_per_atom": 71, "magnetic_order": "ferromagnetic", "kind_of_order_is_decided_in_this_method": false}, "notes_on_the_results": {"notes": ["The plasma frequency is 3.44 eV along a, 3.20 along b and 3.05 along c, with a root mean square of 3.24.", "The resistivity times λ is 13.7 × 10⁻¹⁶ Ω m² along a, 15.9 along c and 18.1 along b, with a harmonic mean of 15.7.", "The mean plasma frequency is 2.49 eV for the majority spin and 2.06 eV for the minority spin, which add in squares. In these sums the two spins have 0.22 and 0.39 states per eV and atom, with root-mean-square velocities of 3.75 and 2.32 × 10⁵ m/s. With one relaxation time, the current's spin polarisation is 19%, in favour of the majority spin.", "The remaining notes are on the crystal's structure and ground state.", "The magnetic order is undecided, since the lowest states are too close to rank with confidence. DFT often gives a metal weak moments that the real one lacks, so this one's may not be real."]}, "run_times": {"this_property": ["r²SCAN single point with band energies, 19 runs (12 atoms, 672 k-points, spin-polarised): from 26 s (bands at 96 k-points) to 59 s (bands at 497 k-points) on 16 vCPUs (AMD EPYC), summing to 12 min.", "BoltzTraP2, band interpolation and Boltzmann transport, 4 runs (12 atoms, 15 bands): from 7 s (230 irreducible k-points) to 19 s (1,488 irreducible k-points) on 4 vCPUs (AMD EPYC), summing to 42 s.", "BoltzTraP2, band interpolation and Boltzmann transport (12 atoms, 15 bands, 3,978 irreducible k-points): 63 s on 32 vCPUs (Intel Xeon).", "Together these used 3.9 vCPU-hours."]}}